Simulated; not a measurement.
{"property": "core-level binding energies and their shifts (XPS)", "surface": "bare Ir(111)", "species": "Co(CO)3(NO) (tricarbonyl(nitrosyl)cobalt), adsorbed whole. 3 of its C are each bonded to 1 Ir of the surface.", "structure_from": "r²SCAN+rVV10 in our DFT code relaxed it, after a search with a learned potential. It's the lowest structure found in which the adsorbate stays whole, but the search also met a lower product of a reaction. In that functional it lies at -3.69 eV from the clean slab and the free adsorbate.", "series": ["Core levels after adsorption of compounds of Co on bare Ir(111), changing the ligands", "Core levels after adsorption of Co(CO)3(NO) on the close-packed faces of bare metals, changing the metal"], "slab": "The slab was cut from the bulk crystal, with 4 atomic layers. The lowest 2 are held at the bulk's places. Here its cell has 64 Ir, Co, 3 C, 4 O and N in all, on 1.02 nm², which makes 0.98 of the added species per nm².", "definition": "A binding energy is the energy that takes one electron out of that atom's core shell, with the other electrons relaxed and the nuclei held, as in the main line of an X-ray photoelectron spectrum (XPS). It counts from the Fermi level. For a shift from a gas, the clean face's work function is added. A shift is this line less the other, so that a positive one is a higher binding energy. Its initial-state part is the change in the depth of the shell's Kohn–Sham level without a hole, and its final-state part is the rest, which is negative where the hole is better screened. Satellites, multiplets and vibrations are left out.", "method": "Plane-wave PAW DFT in VASP 6.6.1, in r²SCAN, RPBE and PBEsol, all on that one structure, with a cutoff of 450 eV, real-space projectors, Gaussian smearing of 0.15 eV, a shifted 3×3 mesh, and the Coulomb kernel cut off across the vacuum. The PAW files are Ir, Co, C, O and N_GW. Each energy is the difference of two self-consistent total energies, with and without the hole (ΔSCF). The hole is spherical and has no spin, and the rest of the core is frozen. The runs have no spin. The electron goes to the Fermi level. Our own classical correction, for a charge and its mirror image with the calculated dipole, takes out the repulsion of the hole's periodic images. Charges are Bader's, from critic2, and count the hole's own. They're only a rough guide to a shift, since a hole makes its atom's basin swell, and the border between two atoms of one element moves easily. So a species' gain of Bader electrons overstates what the hole draws from the slab, most of all where its atom is bonded to the surface. A bond here is a distance within about 0.4 Å of the sum of two covalent radii.", "scale": "The calculation gives only differences, so each functional is made to match one measured line of each element, which no shift depends on: Co 2p3/2 at 778.06 eV from the Fermi level in CoTe₂ (as given by Shelke et al., 2025); C 1s at 290.84 eV in CH4 gas (as given by Wang and Chong, 2025); O 1s at 539.9 eV in H2O gas (as given by Ozaki et al., 2016); N 1s at 405.52 eV in NH3 gas (as given by Jana and Herbert, 2023); Ir 4f7/2 at 60.8 eV from the Fermi level in iridium (as given by the X-Ray Data Booklet).", "known_errors": "Our lab check was on faces of metals, clean and with atoms or small molecules. r²SCAN missed 19 measured shifts of the substrate's own top atoms by 0.07 eV on average, or 20% of their mean size (RPBE by 0.06 eV and PBEsol by 0.06 eV), and by 0.1 at most, and had the right sign in 15 of the 15 of 0.2 eV or more. It missed 34 binding energies by 0.20 eV on average, or 0.05% (RPBE by 0.26 eV and PBEsol by 0.27 eV), and by 0.7 at most. In a change of those from one species or surface to another it missed by 0.29 eV, or 23% of the changes' mean size. That met our own marks. It had no case like this one, with such a species on this sort of substrate, so these values' errors may be larger. A transition metal's own line in a compound is less sure: r²SCAN missed 6 measured shifts of Ti, Cr, Fe and Co between gases by 0.45 eV on average, or 18% (HSE06 by 0.30 eV). The scale of Co is set in a metallic crystal, and carries over to other materials less well. On such scales r²SCAN's binding energies of gases were off from measurements by -0.1 to +0.1 eV for Sn, -1.2 to -0.3 eV for Ti, -1.1 to -0.3 eV for Cr, +0.3 to +0.4 eV for Fe and +0.2 to +0.9 eV for Co (at most 0.3%), and no other element was tested. A distance between such a line and another element's has that error too, and shifts between like compounds should be surer. On the molecules by which we chose the PAW files, r²SCAN's shifts differed on average from those of all-electron PySCF, whose whole core relaxes, by 0.04 eV for Co (5%; 2 molecules; 0.17 eV in the final-state part alone), 0.05 eV for C (1%; 10 molecules; 0.03 eV in the final-state part alone), 0.03 eV for O (2%; 8 molecules; 0.05 eV in the final-state part alone) and 0.04 eV for N (1%; 8 molecules; 0.02 eV in the final-state part alone). No all-electron calculation has tested the frozen core of Ir. In tests on Al, Cu or Ru, a line moved by 0.02 eV on average and 0.07 at most with the holes twice as far apart, at the same coverage (6 holes, in PBEsol); by 0.01 eV on average and 0.02 at most with a finer k-mesh (6 holes, in PBEsol); by 0.04 eV on average and 0.14 at most with a cutoff of 600 eV and exact projectors (6 holes, in r²SCAN). At the top of a tall species the holes' distance moved one by 0.11 eV. No thicker slab of a metal was tested. No shift of a surface species from a free molecule was checked against measurements, and such a one also has the error of the face's vacuum level. The lines are for this coverage, and include the field of the species in the other cells. In three PBEsol tests outside metals, a quarter of the coverage moved a line by 0.14 to 0.37 eV, or 14 to 27% of the species' change to the vacuum level. A line also depends on its structure: bonds 0.02 Å shorter moved one molecule's Hf 4f by 0.22 eV.", "substrate": {"about": "Its own lines are of a hole in a supercell of 64 atoms of the bulk crystal, at the slab's calculated lattice. The scales' crystals have lattices of their own, so even a pure metal's line can differ a little from the one that sets its scale.", "binding_energy_eV": {"Ir 4f7/2": {"r²SCAN": 60.81, "RPBE": 60.81, "PBEsol": 60.81}}, "clean_face's_work_function_eV": {"r²SCAN": 5.56, "RPBE": 5.35, "PBEsol": 5.64}, "work_function_with_the_species_in_r²SCAN_eV": 5.59}, "lines": [{"line": "Co 2p3/2", "atom": "Co1", "which_is": "Co in Co(CO)3(NO), bonded to N and 3 C", "atoms_like_it_with_itself": 1, "bond_lengths_ang": {"N": [1.62], "C": [2.03, 2.04, 2.05]}, "height_over_the_clean_face's_outermost_heavy_atom_ang": 2.2, "binding_energy_eV": {"r²SCAN": 779.07, "RPBE": 779.11, "PBEsol": 779.13}, "shifts": [{"from": "free Co(CO)3(NO)'s Co bonded to N and 3 C", "eV": {"r²SCAN": -3.13, "RPBE": -3.12, "PBEsol": -2.92}, "initial-state_part_in_r²SCAN_eV": -0.48, "final-state_part_in_r²SCAN_eV": -2.65}], "in_r²SCAN": {"bader_charge_without_and_with_the_hole_e": [0.63, 0.49], "species'_gain_of_bader_electrons_with_the_hole": 0.96, "correction_for_the_hole's_images_already_included_eV": -0.01}}, {"line": "C 1s", "atom": "C2", "which_is": "C in Co(CO)3(NO), bonded to O and Co, and to Ir of the surface", "atoms_like_it_with_itself": 3, "bond_lengths_ang": {"O": [1.17], "Co": [2.05], "surface Ir": [1.91]}, "height_over_the_clean_face's_outermost_heavy_atom_ang": 2.1, "binding_energy_eV": {"r²SCAN": 285.94, "RPBE": 285.82, "PBEsol": 286.02}, "shifts": [{"from": "free Co(CO)3(NO)'s C bonded to O and Co", "eV": {"r²SCAN": -2.37, "RPBE": -2.35, "PBEsol": -2.19}, "initial-state_part_in_r²SCAN_eV": 0.64, "final-state_part_in_r²SCAN_eV": -3.01}], "in_r²SCAN": {"bader_charge_without_and_with_the_hole_e": [0.88, 0.2], "species'_gain_of_bader_electrons_with_the_hole": 1.06, "correction_for_the_hole's_images_already_included_eV": 0.0}}, {"line": "O 1s", "atom": "O3", "which_is": "O in Co(CO)3(NO), bonded to N", "atoms_like_it_with_itself": 1, "bond_lengths_ang": {"N": [1.14]}, "height_over_the_clean_face's_outermost_heavy_atom_ang": 5.0, "doubt": "The hole draws much of an electron from the slab, although it lies over 4 Å above the surface. That state may be weak in a spectrum, whose main line would then lie higher.", "binding_energy_eV": {"r²SCAN": 532.75, "RPBE": 532.77, "PBEsol": 532.88}, "shifts": [{"from": "free Co(CO)3(NO)'s O bonded to N", "eV": {"r²SCAN": -1.94, "RPBE": -2.0, "PBEsol": -1.86}, "initial-state_part_in_r²SCAN_eV": 0.8, "final-state_part_in_r²SCAN_eV": -2.74}], "in_r²SCAN": {"bader_charge_without_and_with_the_hole_e": [-0.46, -0.43], "species'_gain_of_bader_electrons_with_the_hole": 0.95, "correction_for_the_hole's_images_already_included_eV": -0.01}}, {"line": "N 1s", "atom": "N4", "which_is": "N in Co(CO)3(NO), bonded to O and Co", "atoms_like_it_with_itself": 1, "bond_lengths_ang": {"O": [1.14], "Co": [1.62]}, "height_over_the_clean_face's_outermost_heavy_atom_ang": 3.8, "binding_energy_eV": {"r²SCAN": 400.42, "RPBE": 400.29, "PBEsol": 400.5}, "shifts": [{"from": "free Co(CO)3(NO)'s N bonded to O and Co", "eV": {"r²SCAN": -2.53, "RPBE": -2.6, "PBEsol": -2.43}, "initial-state_part_in_r²SCAN_eV": 0.58, "final-state_part_in_r²SCAN_eV": -3.11}], "in_r²SCAN": {"bader_charge_without_and_with_the_hole_e": [0.33, -0.28], "species'_gain_of_bader_electrons_with_the_hole": 1.01, "correction_for_the_hole's_images_already_included_eV": 0.0}}, {"line": "O 1s", "atom": "O5", "which_is": "O in Co(CO)3(NO), bonded to C", "atoms_like_it_with_itself": 3, "bond_lengths_ang": {"C": [1.17]}, "height_over_the_clean_face's_outermost_heavy_atom_ang": 3.0, "binding_energy_eV": {"r²SCAN": 531.28, "RPBE": 531.27, "PBEsol": 531.35}, "shifts": [{"from": "free Co(CO)3(NO)'s O bonded to C", "eV": {"r²SCAN": -3.24, "RPBE": -3.24, "PBEsol": -3.09}, "initial-state_part_in_r²SCAN_eV": -0.4, "final-state_part_in_r²SCAN_eV": -2.84}], "in_r²SCAN": {"bader_charge_without_and_with_the_hole_e": [-1.12, -0.73], "species'_gain_of_bader_electrons_with_the_hole": 0.9, "correction_for_the_hole's_images_already_included_eV": -0.01}}, {"line": "Ir 4f7/2", "atom": "Ir6", "which_is": "surface Ir bonded to 9 Ir, and to C of the species", "atoms_like_it_with_itself": 3, "bond_lengths_ang": {"Ir": "2.69 to 2.85", "species C": [1.91]}, "height_over_the_clean_face's_outermost_heavy_atom_ang": 0.2, "binding_energy_eV": {"r²SCAN": 60.87, "RPBE": 60.85, "PBEsol": 60.84}, "shifts": [{"from": "the substrate's own line", "eV": {"r²SCAN": 0.06, "RPBE": 0.04, "PBEsol": 0.03}, "initial-state_part_in_r²SCAN_eV": -0.16, "final-state_part_in_r²SCAN_eV": 0.22}], "in_r²SCAN": {"bader_charge_without_and_with_the_hole_e": [0.01, -0.14], "correction_for_the_hole's_images_already_included_eV": 0.0}}], "agreement_of_the_functionals": {"shifts_whose_sign_they_agree_on": 5, "shifts_whose_sign_they_disagree_on": 0, "other_shifts_within_0.1_eV_of_zero_in_one_or_more": 1, "their_mean_span": "0.15 eV, or 7% of the shifts' mean size"}, "clean_face's_top_atoms'_binding_energies_in_r²SCAN_eV": ["Ir bonded to 9 Ir, 0.0 Å deep: 60.34", "Ir bonded to 12 Ir, 2.2 Å deep: 60.96"], "structure": {"about": "In Å, with z along the outward normal. The atoms with lines are numbered, and the rest of the species and the slab's nearest atoms follow.", "cell_ang": [[10.844, 0.0, 0.0], [-5.422, 9.391, 0.0], [0.0, 0.0, 22.0]], "atoms": ["Co1 0.00 0.00 0.00", "C2 -1.77 -1.02 -0.17", "O3 -0.01 0.01 2.76", "N4 -0.01 0.00 1.62", "O5 -2.41 -1.39 0.72", "Ir6 -0.01 1.64 -2.04", "C 0.00 2.04 -0.17", "O 0.01 2.78 0.73", "C 1.75 -1.00 -0.16", "O 2.41 -1.38 0.73", "Ir -1.42 -0.81 -2.04", "Ir 1.41 -0.81 -2.04", "Ir 1.37 3.95 -2.26", "Ir -1.38 3.95 -2.26", "Ir 2.75 1.59 -2.25", "Ir -2.76 1.60 -2.25", "Ir -1.34 2.33 -4.39", "Ir 1.34 2.33 -4.39", "Ir -0.01 0.00 -4.37", "Ir 2.69 6.24 -2.26", "Ir 6.73 -0.78 -2.26", "Ir 4.09 -0.78 -2.25", "Ir -2.70 6.24 -2.25", "Ir 5.42 6.22 -2.25"]}, "run_times": ["the ground state of a slab in VASP, in PBEsol and then RPBE and then r²SCAN (73 atoms): 4,653 s on 16 vCPUs (AMD EPYC).", "a core hole of a slab in VASP, in PBEsol and then RPBE and then r²SCAN, 6 runs (73 atoms): 2,314 to 3,773 s each on 16 vCPUs (AMD EPYC, Intel Xeon)."]}